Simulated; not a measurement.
{"formula": "BaAgInGe2", "space_group": "I-4m2", "property": "surface energy and work function", "of": {"face": "(1 0 1)", "terminations": ["half a plane of Ba, with Ag at 1.08 Å beneath it as cut", "half a plane of Ba, with In at 1.08 Å beneath it as cut"]}, "method": {"name": "r²SCAN on a slab", "program": "dft", "known_error": "In our r²SCAN tests, work functions were 0.2 eV too low on average and up to 0.7 (37 faces of 16 crystals), and five elements' mean surface energies within 21% of measurement; compounds' are untested."}, "notes": ["The surface stress is rough: in our test on one face of a metal, it went from 0.8 to 1.9 N/m with the mesh and the thickness.", "The cut leaves half of one plane on each side, and a face that ends in a whole plane can have very different values.", "The cut breaks 14.1 Ba–Ge (3.57 Å), 7.1 Ag–In (3.33 Å), 7.1 Ba–Ag (3.64 Å), 7.1 Ba–In (3.64 Å), 3.5 Ag–Ge (2.80 Å) and 3.5 In–Ge (2.80 Å) bonds per nm², for the two new faces together.", "The slab's two sides differ, so its energy and stress are their means, and any pair of numbers is in the order of the terminations.", "The slab is bare and stoichiometric. A learned potential (PET-OMat) chose its cut and starting positions, from which r²SCAN relaxed it, with its middle held. A reconstruction may have been missed, and no other thickness was tried."], "structure": {"cell": {"a": 4.714, "c": 11.072}, "sites": [["Ba", "2a", 0, 0, 0], ["Ag", "2c", 0, 0.5, 0.25], ["In", "2d", 0, 0.5, 0.75], ["Ge", "4e", 0, 0, 0.3858]], "relaxed_in": "r²SCAN", "starting_structure": "a calculated one from the Alexandria database", "slab": {"atoms": 40, "thickness_A": 17.3, "surface_cell": {"a": 6.46, "b": 9.28, "gamma": 109.0}}}, "values": {"mean_surface_energy_J_per_m2": 0.62, "work_function_eV": [2.23, 2.86], "mean_tensile_surface_stress_averaged_over_directions_N_per_m": 1.3, "outer_atoms_move_out_from_slab_middle_A": [{"Ba": -0.25}, {"Ba": -0.23}]}, "ground_state": {"method": "r²SCAN", "program": "dft", "energy_above_hull_meV_per_atom": 36, "magnetic_order": "none"}, "notes_on_the_results": {"notes": ["Another cut of this face gives 0.63 J/m², as the mean of its two sides."]}, "run_times": {"this_property": ["The learned potential PET-OMat, first guess at the structure, which DFT may not use (5 atoms): 9 s on 4 vCPUs (AMD EPYC).", "The learned potential PET-OMat, screening and relaxations of candidate slabs, 4 runs (at most 112 atoms): from 28 s (1 face) to 3.0 min (12 faces) on 16 vCPUs, summing to 5.1 min.", "r²SCAN relaxation in a fixed cell, 4 runs (cell with vacuum): from 26 s (20 atoms, 64 k-points, 6 steps) to 2.1 min (30 atoms, 36 k-points, 5 steps) on 16 vCPUs, summing to 5.5 min.", "r²SCAN single point, 6 runs: from 63 s (20 atoms, 144 k-points, cell with vacuum) to 2.8 min (40 atoms, 54 k-points, cell with vacuum) on 16 vCPUs (Intel Xeon), summing to 9.6 min.", "r²SCAN single point, 2 runs (5 atoms): 2.8 min (2,160 k-points) and 5.0 min (1,863 k-points) on 4 vCPUs (Intel Xeon).", "Together these used 5.9 vCPU-hours.", "These runs were for 4 cuts of its faces together."]}}